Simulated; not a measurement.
{"formula": "InB3O6", "space_group": "C2", "property": "band gap under pressure", "method": {"name": "r²SCAN, from cells of slightly less and more volume with the shape and atoms relaxed, at 0 K", "program": "dft", "known_error": "In our tests of r²SCAN on nine mostly stiff crystals without moments, the gap's dE/d ln V was on average 1.0 eV from the measured one and its dE/dP 7 meV per GPa, though a soft crystal's error per GPa can be many times that."}, "notes": ["The remaining notes are on the crystal's structure and ground state.", "The gap in r²SCAN is typically 20 to 30% too narrow, by our tests."], "values": {"gap_slope_with_pressure_meV_per_GPa": 66.7, "gap_slope_with_log_volume_eV": -5.12, "least_direct_gap_slope_with_log_volume_eV": -6.43, "hydrostatic_bulk_modulus_GPa": 76.7}, "structure": {"cell": {"a": 6.169, "b": 5.973, "c": 6.522, "beta": 93.1}, "sites": [["In", "2a", 0, 0, 0], ["B", "2b", 0, 0.9042, 0.5], ["B", "4c", 0.2184, 0.2054, 0.7054], ["O", "4c", 0.0514, 0.0472, 0.6829], ["O", "4c", 0.1851, 0.7701, 0.4622], ["O", "4c", 0.2475, 0.7648, 0.0918]], "relaxed_in": "r²SCAN", "starting_structure": "a calculated one, made by putting other elements into a structure from the Materials Project or the Crystallography Open Database and relaxing it with the learned potential PET-OMat"}, "ground_state": {"method": "r²SCAN", "program": "dft", "energy_above_hull_meV_per_atom": 43, "band_gap_eV": 4.13, "magnetic_order": "none"}, "notes_on_the_results": {"notes": ["With 2% less and more volume (steps of 0.02 in ln V), and the shape and atoms relaxed, the pressure changes by +1.32 and −1.75 GPa, which is a bulk modulus of 76.7 GPa. Each 1% of volume changes a by −0.11%, b by 0.89% and c by 0.15%, and the angles too.", "The r²SCAN gap changes by +85 meV when squeezed and by −120 meV when stretched, so dE/d ln V is −5.12 eV and dE/dP is 66.7 meV per GPa.", "The least direct gap changes by +106 meV when squeezed and by −152 meV when stretched, so its dE/d ln V is −6.43 eV and its dE/dP is 83.9 meV per GPa."]}, "run_times": {"this_property": ["r²SCAN relaxation in a fixed cell, 9 runs (10 atoms, 324 k-points): from 15 s (2 steps) to 31 s (4 steps) on 16 vCPUs (Intel Xeon), summing to 2.9 min.", "r²SCAN single point with band energies, 3 runs (10 atoms, bands at 77 k-points): from 10 s to 22 s (both of those: 72 k-points) on 4 vCPUs (Intel Xeon), summing to 54 s.", "Together these used 51 vCPU-minutes."]}}